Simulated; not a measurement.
{"series": "Wet etching by H₂O₂, as an oxidant, with 4 further water molecules: MH₂ with two M′H₃ groups, one of which leaves", "what_changes": "the elements M and M′", "about": "These values are gathered from the members' own records, and the series may have further members that aren't given here. A pair of members is compared in the methods that have both. The methods disagree on it if two put it in opposite orders, each by more than any stated margin, and it's otherwise too close to tell if one is within that margin. Signs are counted likewise. A percentage is null where the mean size is within the margin. Agreement between methods doesn't show that they're right.", "quantities": [{"quantity": "the free-energy barrier at 25 °C, in kJ/mol, as the largest rise from the separate reactants, their complex or an intermediate", "methods_and_checks": ["Each cluster is a free molecule, whose name gives the bond that breaks after a dash, or as atoms 1 and 2 of its SMILES, and one step's rate isn't a film's etch rate. The functionals' values are def2-TZVPD single points by PySCF 2.15.1, in SMD water unless another continuum is named, on B3LYP-D4's structures, which a learned potential proposed, and with B3LYP-D4's vibrations. Any CCSD(T) is Psi4 1.11's DLPNO, with MP2's correction to the basis limit and ωB97M-V's solvation. The separate reactants are the cluster alone, and the etchant with its waters, each at 1 mol/L but for water, which is pure. Every method's barrier is along the path whose top is the lowest found by ωB97M-V, though it may start from a minimum beside that path, and every method's highest free energy is on that same path, which needn't be the lowest by the other methods. These calculations missed their check against measurements. ωB97M-V's barriers are 13 kJ/mol (17%) off on average for molecules in water, and order 49 of 53 clearly different pairs rightly, but its differences are about as far off as the measured ones are large. Against films' etch rates it's 27 kJ/mol (30%) off for Si, Ge and their compounds, and 44 (54%) too low for metals' oxides. It orders only 24 of 35 clear pairs of films rightly, and wrongly makes nitride faster than silica in dilute HF, and Ge slower than Si in H₂O₂.", "In our oxidations by peroxides, ωB97M-V is on average 14 kJ/mol (about 12% of the barrier) above CCSD(T) at 100 highest saddles whose O–O is over 1.7 Å, by up to 49, but on average level with it at 292 shorter ones. So a barrier with a long O–O is probably too high, and its choice between two mechanisms with unlike O–O lengths is unreliable.", "The products' complex is the lowest oxidised form that was found, which may lie further steps beyond the last saddle."], "members": [{"member": "SiH₂(SiH₃)–SiH₃", "note": "Oxidation in several steps. Its record lists a doubt.", "ωB97M-V": 118.6, "PBE0-D3(BJ)": 108.9, "r²SCAN-D4": 85.3, "LC-ωPBE-D3(BJ)": 134.5, "CCSD(T)": 124.4, "ωB97M-V in C-PCM": 125.2}, {"member": "SiH₂(GeH₃)–GeH₃", "note": "Oxidation in one step.", "ωB97M-V": 129.0, "PBE0-D3(BJ)": 112.8, "r²SCAN-D4": 82.4, "LC-ωPBE-D3(BJ)": 147.1, "ωB97M-V in C-PCM": 141.8}, {"member": "GeH₂(SiH₃)–SiH₃", "note": "Oxidation in several steps.", "ωB97M-V": 120.1, "PBE0-D3(BJ)": 107.2, "r²SCAN-D4": 88.6, "LC-ωPBE-D3(BJ)": 134.1, "ωB97M-V in C-PCM": 130.9}, {"member": "GeH₂(GeH₃)–GeH₃", "note": "Oxidation in one step. Its record lists a doubt.", "ωB97M-V": 166.3, "PBE0-D3(BJ)": 155.7, "LC-ωPBE-D3(BJ)": 189.1, "ωB97M-V in C-PCM": 168.3}]}, {"quantity": "the path's highest free energy above the separate reactants at 25 °C, in kJ/mol", "methods_and_checks": ["Each cluster is a free molecule, whose name gives the bond that breaks after a dash, or as atoms 1 and 2 of its SMILES, and one step's rate isn't a film's etch rate. The functionals' values are def2-TZVPD single points by PySCF 2.15.1, in SMD water unless another continuum is named, on B3LYP-D4's structures, which a learned potential proposed, and with B3LYP-D4's vibrations. Any CCSD(T) is Psi4 1.11's DLPNO, with MP2's correction to the basis limit and ωB97M-V's solvation. The separate reactants are the cluster alone, and the etchant with its waters, each at 1 mol/L but for water, which is pure. Every method's barrier is along the path whose top is the lowest found by ωB97M-V, though it may start from a minimum beside that path, and every method's highest free energy is on that same path, which needn't be the lowest by the other methods. These calculations missed their check against measurements. ωB97M-V's barriers are 13 kJ/mol (17%) off on average for molecules in water, and order 49 of 53 clearly different pairs rightly, but its differences are about as far off as the measured ones are large. Against films' etch rates it's 27 kJ/mol (30%) off for Si, Ge and their compounds, and 44 (54%) too low for metals' oxides. It orders only 24 of 35 clear pairs of films rightly, and wrongly makes nitride faster than silica in dilute HF, and Ge slower than Si in H₂O₂.", "In our oxidations by peroxides, ωB97M-V is on average 14 kJ/mol (about 12% of the barrier) above CCSD(T) at 100 highest saddles whose O–O is over 1.7 Å, by up to 49, but on average level with it at 292 shorter ones. So a barrier with a long O–O is probably too high, and its choice between two mechanisms with unlike O–O lengths is unreliable.", "The products' complex is the lowest oxidised form that was found, which may lie further steps beyond the last saddle."], "members": [{"member": "SiH₂(SiH₃)–SiH₃", "ωB97M-V": 118.6, "PBE0-D3(BJ)": 108.9, "r²SCAN-D4": 85.3, "LC-ωPBE-D3(BJ)": 134.5, "CCSD(T)": 124.4, "ωB97M-V in C-PCM": 125.2}, {"member": "SiH₂(GeH₃)–GeH₃", "ωB97M-V": 129.0, "PBE0-D3(BJ)": 112.8, "r²SCAN-D4": 82.4, "LC-ωPBE-D3(BJ)": 147.1, "ωB97M-V in C-PCM": 141.8}, {"member": "GeH₂(SiH₃)–SiH₃", "ωB97M-V": 120.1, "PBE0-D3(BJ)": 107.2, "r²SCAN-D4": 88.6, "LC-ωPBE-D3(BJ)": 134.1, "ωB97M-V in C-PCM": 130.9}, {"member": "GeH₂(GeH₃)–GeH₃", "ωB97M-V": 166.3, "PBE0-D3(BJ)": 155.7, "LC-ωPBE-D3(BJ)": 189.1, "ωB97M-V in C-PCM": 168.3}]}, {"quantity": "the free energy of the whole reaction with the neutral reagent, between separate molecules with no explicit water at 25 °C, in kJ/mol", "methods_and_checks": ["Each cluster is a free molecule, whose name gives the bond that breaks after a dash, or as atoms 1 and 2 of its SMILES, and one step's rate isn't a film's etch rate. The functionals' values are def2-TZVPD single points by PySCF 2.15.1, in SMD water unless another continuum is named, on B3LYP-D4's structures, which a learned potential proposed, and with B3LYP-D4's vibrations. Any CCSD(T) is Psi4 1.11's DLPNO, with MP2's correction to the basis limit and ωB97M-V's solvation. The separate reactants are the cluster alone, and the etchant with its waters, each at 1 mol/L but for water, which is pure.", "Against eight measured equilibria, ωB97M-V's net reactions are 28 kJ/mol (109%) too favourable for the four in which HF replaces a borate's OH, and 6 (47%) off on average for the rest."], "members": [{"member": "SiH₂(SiH₃)–SiH₃", "ωB97M-V": -490.0, "PBE0-D3(BJ)": -463.2, "r²SCAN-D4": -476.5, "LC-ωPBE-D3(BJ)": -479.0, "CCSD(T)": -498.5, "ωB97M-V in C-PCM": -492.0}, {"member": "SiH₂(GeH₃)–GeH₃", "ωB97M-V": -418.2, "PBE0-D3(BJ)": -396.6, "r²SCAN-D4": -407.6, "LC-ωPBE-D3(BJ)": -411.7, "CCSD(T)": -424.5, "ωB97M-V in C-PCM": -415.4}, {"member": "GeH₂(SiH₃)–SiH₃", "ωB97M-V": -418.4, "PBE0-D3(BJ)": -397.1, "r²SCAN-D4": -407.7, "LC-ωPBE-D3(BJ)": -411.7, "CCSD(T)": -424.4, "ωB97M-V in C-PCM": -416.4}, {"member": "GeH₂(GeH₃)–GeH₃", "ωB97M-V": -341.5, "PBE0-D3(BJ)": -325.2, "r²SCAN-D4": -334.5, "LC-ωPBE-D3(BJ)": -339.6, "CCSD(T)": -347.4, "ωB97M-V in C-PCM": -335.0}], "agreement": {"margin": 4.0, "all methods": {"on_each_member's_sign": {"agree": 4, "disagree": 0}, "on_each_pair's_order": {"agree": 5, "disagree": 0, "too_close_to_tell": 1}}, "PBE0-D3(BJ) against ωB97M-V": {"on_each_member's_sign": {"agree": 4, "disagree": 0}, "on_each_pair's_order": {"agree": 5, "disagree": 0, "too_close_to_tell": 1}, "mean_difference": 21.5, "mean_absolute_difference_as_percent_of_the_mean_size": 5.2, "mean_absolute_difference_in_changes_between_members_as_percent_of_their_mean_size": 7.1}, "r²SCAN-D4 against ωB97M-V": {"on_each_member's_sign": {"agree": 4, "disagree": 0}, "on_each_pair's_order": {"agree": 5, "disagree": 0, "too_close_to_tell": 1}, "mean_difference": 10.4, "mean_absolute_difference_as_percent_of_the_mean_size": 2.5, "mean_absolute_difference_in_changes_between_members_as_percent_of_their_mean_size": 4.4}, "LC-ωPBE-D3(BJ) against ωB97M-V": {"on_each_member's_sign": {"agree": 4, "disagree": 0}, "on_each_pair's_order": {"agree": 5, "disagree": 0, "too_close_to_tell": 1}, "mean_difference": 6.52, "mean_absolute_difference_as_percent_of_the_mean_size": 1.6, "mean_absolute_difference_in_changes_between_members_as_percent_of_their_mean_size": 6.2}, "CCSD(T) against ωB97M-V": {"on_each_member's_sign": {"agree": 4, "disagree": 0}, "on_each_pair's_order": {"agree": 5, "disagree": 0, "too_close_to_tell": 1}, "mean_difference": -6.67, "mean_absolute_difference_as_percent_of_the_mean_size": 1.6, "mean_absolute_difference_in_changes_between_members_as_percent_of_their_mean_size": 1.8}, "ωB97M-V in C-PCM against ωB97M-V": {"on_each_member's_sign": {"agree": 4, "disagree": 0}, "on_each_pair's_order": {"agree": 5, "disagree": 0, "too_close_to_tell": 1}, "mean_difference": 2.33, "mean_absolute_difference_as_percent_of_the_mean_size": 0.8, "mean_absolute_difference_in_changes_between_members_as_percent_of_their_mean_size": 5.9}}}]}